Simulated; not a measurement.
{"formula": "YScAu", "space_group": "P-62m", "property": "orbital make-up of the electronic states", "method": {"name": "r²SCAN, with Löwdin's projections of the states", "program": "our DFT code", "known_error": "In our tests on 61 crystals, our DFT code and VASP agreed within 0.05 eV on a centre and 1 point on a share nine times in ten, but another choice of orbitals often changes a share by 10 to 60% of itself, and typically moves a centre by 0.1 eV, or by 0.3 for an early metal's d and 0.7 for a metal's p."}, "notes": ["Our DFT code projects the states on free atoms' orbitals, made orthogonal by Löwdin's method, and our own script averages over energy, so counts and shares are approximate.", "A shell's centre is the mean energy of the middle 80% of its filled states, over all its element's atoms, and its marks are the means around their 10% and 90% points. Its count includes its share of the bonds, so a formally empty shell has one too.", "Energies are from the Fermi level, and states are counted down to −12 eV, or −17 for Y 4d and Sc 3d. A shell may have gaps between its marks, so its centre is a mean and needn't be a level. Weight in a distant band can pull a mark far out, and the centre too.", "Densities of states are of both spins, and are converged to about 5%, except beside narrow peaks and in dips. Those at the Fermi level are averaged over about 0.1 eV, so beside a steep edge they take in its tail.", "The rest of the states lies in shells that aren't named, such as most elements' outer s, or in no orbital, as between the atoms. Most metals' empty p shells aren't projected on, so their neighbours' counts and shares take in part of that weight.", "The d shells of Y and Sc are wide enough to take in part of the neighbours' states, so their weight in the filled states and at the Fermi level can be too high.", "These states are calculated without spin–orbit coupling, which would split Au 5d."], "caution": "The crystal's structure or ground state is in some doubt; see the notes after the results.", "structure": {"cell": {"a": 7.199, "c": 4.786}, "sites": [["Y", "3f", 0.4089, 0, 0], ["Sc", "3g", 0.7428, 0, 0.5], ["Au", "1a", 0, 0, 0], ["Au", "2d", "1/3", "2/3", 0.5]], "relaxed_in": "r²SCAN", "starting_structure": "a calculated one from the Alexandria database"}, "values": {"filled_shells": {"Y 4d": {"electrons_per_atom": 2.1, "centre_eV": -1.8, "lower_mark_eV": -5.2, "upper_mark_eV": -0.3}, "Sc 3d": {"electrons_per_atom": 1.9, "centre_eV": -1.61, "lower_mark_eV": -5.3, "upper_mark_eV": -0.2}, "Au 5d": {"electrons_per_atom": 9.5, "centre_eV": -5.25, "lower_mark_eV": -5.6, "upper_mark_eV": -5.0}}, "states_at_the_fermi_level_per_eV_per_atom": 0.54, "mean_states_per_eV_per_atom_in_ranges_from_the_fermi_level": {"−1.5 to 0 eV": 0.73, "−0.3 to 0 eV": 0.57, "0 to 0.3 eV": 0.45, "0 to 1.5 eV": 1.17}, "shares_at_the_fermi_level_percent": {"Sc 3d": 47, "Y 4d": 33, "Au 5d": 3, "the rest": 17}, "states_at_the_fermi_level_per_eV_per_atom_of_its_element": {"Y 4d": 0.54, "Sc 3d": 0.77, "Au 5d": 0.052}}, "ground_state": {"method": "r²SCAN", "program": "our DFT code", "energy_above_hull_meV_per_atom": 23, "magnetic_order": "none"}, "notes_on_the_results": {"notes": ["Within 1.5 eV of the Fermi level the density of states, per eV and atom and averaged over about 0.1 eV, is highest (2.37) at +0.85 eV. It stays above half of that from +0.48 to +1.13 eV. Within 1.5 eV of the Fermi level it is lowest (0.21) at −1.35 eV.", "The remaining notes are on the crystal's structure and ground state.", "The crystal lies 23 meV per atom above another structure of this formula, one built by analogy with a form of CeAuZn, in space group Pnma."]}, "run_times": {"this_property": ["Our DFT code, r²SCAN single point with density of states (9 atoms, 288 k-points, 1,694-point k-mesh for the density of states): 29 s on 16 vCPUs (AMD EPYC)."]}}